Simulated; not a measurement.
{"formula": "Zr2Co3Ga", "space_group": "P6_3/mmc", "property": "magnetocrystalline anisotropy and orbital moments", "method": {"name": "r²SCAN with spin–orbit coupling, in the projected form, by second variation, summed by tetrahedra, without the spins' canting", "program": "dft", "known_error": "On 20 ferromagnetic metals in our tests, given their measured structures and orders, it had the measured easy direction for 16 and the anisotropy constant within a factor of two for 10, but another order can reverse its sign. r²SCAN has no unique form for spins that can tilt. On 60 random magnets with small cells, in the DFT code but with smearing, older PAW data and coarser k-meshes, the spin–orbit part in its multicollinear form, which we trust less, differed from the projected form's by a median of 21%, and had the other sign for 6."}, "notes": ["The anisotropy is for 0 K, and includes the dipolar energy. We haven't tested the orbital moments against measurements.", "The remaining notes are on the crystal's structure and ground state.", "r²SCAN puts the magnetic metals Cr, Fe and Co too low in energy beside many of their compounds, so one that has been made can seem unstable, most of all where that element is among its competing phases.", "r²SCAN can give a metal moments that are too large, or that the real one lacks, and can choose the wrong order."], "values": {"anisotropy_constant_MJ_per_m3": -1.81, "anisotropy_energy_meV_per_magnetic_atom": -0.33, "easy_plane_at_right_angles_to": "c", "direction_is_clear_of_the_k_point_error": true, "orbital_moments_μB": {"spins along c": {"Zr": -0.006, "Co": 0.061}, "spins along a": {"Zr": -0.002, "Co": 0.084}}}, "structure": {"cell": {"a": 4.969, "c": 8.243}, "sites": [["Zr", "4f", "1/3", "2/3", 0.0708], ["Co", "6h", 0.8263, 0.6526, 0.25], ["Ga", "2a", 0, 0, 0]], "relaxed_in": "r²SCAN", "starting_structure": "a calculated one from the Materials Project"}, "ground_state": {"method": "r²SCAN", "program": "dft", "energy_above_hull_meV_per_atom": 44, "magnetic_order": "antiferromagnetic"}, "notes_on_the_results": {"notes": ["In the calculated order, spins are parallel out to 4.30 Å, and opposed in all of the Co–Co pairs at 4.38 Å and in none at 4.97 Å. The real crystal's pattern can be another.", "Spin–orbit coupling is added to the collinear state by second variation. In r²SCAN the spin moments within atomic spheres are Zr ±0.13, Co ±1.58 μB.", "The spins lie in the plane at right angles to c. Along c they cost 0.331 meV per magnetic atom more, so K = −1.81 MJ/m³, to within about 0.04 from the k-points and how they are summed.", "In meV per magnetic atom, the energy along a less that along c is made of −0.294 from spin–orbit coupling in second variation with smearing, +0.001 from removing the smearing and −0.037 from the dipolar fields between the atoms (without a sample's shape). Half the change in each element's spin–orbit energy is Zr −0.042, Co −0.246, Ga −0.004. That splits what two elements cause together equally between them, and would add up to the first part if second order were exact.", "Orbital moments are means over a site's atoms, projected on orthogonalised (Löwdin) atomic orbitals, in second variation, and positive where parallel to the atom's spin.", "The dipolar part is summed over the spin density of the run without spin–orbit coupling. It leaves out each atom's field on itself, taking an atom to be all the points that lie nearest to it. With touching spheres as the atoms, it would be −0.036 meV per magnetic atom, in place of −0.037.", "In its projected form, r²SCAN sees the spin density only along the direction that is being tested, so a tilt of the spins away from that direction has no exchange field. Symmetry lets the spins cant when they lie along some of these directions. The projected form leaves out the energy of that canting, which can exceed the whole anisotropy, and reverse its sign.", "The finest k-mesh has 2,560 points. The directions' energies are summed on it by tetrahedra, which have no smearing but converge more slowly with the k-mesh. The density, the spin and orbital moments and the elements' shares have a Gaussian smearing of 0.1 eV. The PAW data and the cutoff, of 561 eV, are the defaults of the DFT code."]}, "run_times": {"this_property": ["r²SCAN single point (12 atoms, 320 k-points, spin-polarised): 44 s on 4 vCPUs (Intel Xeon).", "NumPy and SciPy, dipolar sum over the spin density: 7 s on 4 vCPUs (Intel Xeon).", "r²SCAN single point with force-theorem magnetic anisotropy, continued from the converged state (12 atoms, 320 k-points, 2,560-point k-mesh for the non-self-consistent bands, spin-polarised): 6.5 min on 4 vCPUs (Intel Xeon).", "Together these used 29 vCPU-minutes."]}}